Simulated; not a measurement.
{"formula": "KLiThS3", "space_group": "Cmcm", "property": "spin–orbit splittings at the band edges", "method": {"name": "r²SCAN with spin–orbit coupling", "program": "dft", "known_error": "In our tests on 11 semiconductors with no atom heavier than tellurium, r²SCAN's split-off energies were typically 5% under the measured ones (in Carrier and Wei, arXiv:cond-mat/0403409), while its gaps are usually too narrow, and its spin splittings have had only one test against measurement (Sakano et al., arXiv:1205.3005)."}, "notes": ["The bands, and so the gap, were made self-consistent with spin–orbit coupling, with no atom moved.", "The crystal has an inversion, which with time reversal keeps every level twofold, so no band's spins are split.", "Coordinates of k are in the reciprocal axes of the conventional cell.", "The remaining notes are on the crystal's structure and ground state.", "The gap in r²SCAN+rVV10 is typically 20 to 30% too narrow, by our tests."], "values": {"r²SCAN_gap_without_the_coupling_eV": 3.24, "r²SCAN_gap_with_the_coupling_eV": 3.21, "valence_top_at": "near k = (0.32, 1, 0)", "conduction_bottom_at": "zone-boundary point k = (0, 1, 0)", "valence_spin_splitting_meV": 0, "valence_spin_splitting_coefficient_α_eV_Å": 0, "conduction_spin_splitting_meV": 0, "conduction_spin_splitting_coefficient_α_eV_Å": 0}, "structure": {"cell": {"a": 4.178, "b": 13.432, "c": 10.776}, "sites": [["K", "4c", 0, 0.2586, 0.25], ["Li", "4c", 0, 0.5362, 0.25], ["Th", "4a", 0, 0, 0], ["S", "4c", 0, 0.9413, 0.25], ["S", "8f", 0, 0.3721, 0.5608]], "relaxed_in": "r²SCAN+rVV10", "starting_structure": "a calculated one from the Open Quantum Materials Database"}, "ground_state": {"method": "r²SCAN+rVV10", "program": "dft", "energy_above_hull_meV_per_atom": 16, "magnetic_order": "none"}, "notes_on_the_results": {"notes": ["Without the coupling, neither edge is a threefold level that lies clear of the other bands, so no split-off energy is given."]}, "run_times": {"this_property": ["r²SCAN single point, 2 runs (12 atoms): 13 s (48 k-points) and 17 s (144 k-points) on 4 vCPUs (Intel Xeon).", "r²SCAN single point with band energies, 3 runs (12 atoms, 48 k-points): from 10 s (bands at 19 k-points) to 23 s (bands at 53 k-points) on 4 vCPUs (Intel Xeon), summing to 49 s.", "r²SCAN+SOC single point with band energies (12 atoms, 48 k-points, with a search for the band edges over many further k-points): 15 s on 16 vCPUs (Intel Xeon).", "Together these used 9.3 vCPU-minutes."]}}